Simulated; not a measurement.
{"formula": "KYTeS", "space_group": "R3m", "property": "spin–orbit splittings at the band edges", "method": {"name": "r²SCAN with spin–orbit coupling", "program": "dft", "known_error": "In our tests on 11 semiconductors with no atom heavier than tellurium, r²SCAN's split-off energies were typically 5% under the measured ones (in Carrier and Wei, arXiv:cond-mat/0403409), while its gaps are usually too narrow, and its spin splittings have had only one test against measurement (Sakano et al., arXiv:1205.3005)."}, "notes": ["The bands, and so the gap, were made self-consistent with spin–orbit coupling, with no atom moved.", "Coordinates of k are in the reciprocal axes of the conventional cell.", "The remaining notes are on the crystal's structure and ground state.", "The gap in r²SCAN+rVV10 is typically 20 to 30% too narrow, by our tests.", "With spin–orbit coupling a gap in r²SCAN+rVV10 is usually too narrow, so it needn't be nearer the real one than the gap without."], "caution": "Some of these results are doubtful; see the notes after them.", "values": {"r²SCAN_gap_without_the_coupling_eV": 1.6, "r²SCAN_gap_with_the_coupling_eV": 1.36, "valence_top_at": "Γ", "conduction_bottom_at": "zone-boundary point k = (0, 0.5, 1)", "valence_spin_splitting_meV": 0, "valence_spin_splitting_coefficient_α_eV_Å": "under 0.05", "conduction_spin_splitting_meV": 0, "conduction_spin_splitting_coefficient_α_eV_Å": 0.08}, "structure": {"cell": {"a": 4.226, "c": 23.196}, "sites": [["K", "3a", 0, 0, 0], ["Y", "3a", 0, 0, 0.4839], ["Te", "3a", 0, 0, 0.2299], ["S", "3a", 0, 0, 0.758]], "relaxed_in": "r²SCAN+rVV10", "starting_structure": "a calculated one from the Open Quantum Materials Database"}, "ground_state": {"method": "r²SCAN+rVV10", "program": "dft", "energy_above_hull_meV_per_atom": 39, "magnetic_order": "none"}, "notes_on_the_results": {"notes": ["Without the coupling, the valence edge at Γ has three levels within 986 meV. With it, the second pair of levels there lies 403 meV lower than the first, and the third 1.33 eV lower. The closest fit to one threefold level has a split-off energy of 672 meV. That doesn't count as a value, since levels so far apart may be unrelated, and fit by chance.", "Without the coupling, the conduction edge isn't a threefold level that lies clear of the other bands, so it gets no split-off energy.", "Spins at the valence edge: the band's two branches lie within 1 meV of each other. Near Γ they have no splitting that is linear in k, or one with a coefficient under 0.05 eV Å.", "Spins at the conduction edge: the band's two branches lie within 1 meV of each other. Near the zone-boundary point k = (0, 0.5, 1) they part by 2αk, with a linear coefficient α of 0.08 eV Å along [1 0 0] and next to nothing across it. The spins keep mostly to one axis, roughly along [1 2 0]. Their component along it makes up 92% of their squared length, with each direction of k weighted by its splitting squared. The points that are equivalent to it, or nearly, have other axes, and over them all the share is 49%. Rashba's pattern makes up 23% of the spins' squared length, with the same weights."]}, "run_times": {"this_property": ["r²SCAN single point, 2 runs (4 atoms): 6 s (100 k-points) and 12 s (392 k-points) on 4 vCPUs (Intel Xeon).", "r²SCAN single point with band energies, 2 runs (4 atoms, 100 k-points): 7 s (bands at 8 k-points) and 12 s (bands at 68 k-points) on 4 vCPUs (Intel Xeon).", "r²SCAN+SOC single point with band energies (4 atoms, 100 k-points, with a search for the band edges over many further k-points): 20 s on 16 vCPUs (Intel Xeon).", "Together these used 7.8 vCPU-minutes."]}}